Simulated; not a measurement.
{"formula": "BaPtAuAl5", "space_group": "Imm2", "property": "surface energy and work function", "of": {"face": "(1 0 0)", "termination": "BaPtAuAl5, with BaPtAuAl5 at 2.12 Å beneath it as cut"}, "method": {"name": "r²SCAN on a slab", "program": "dft", "known_error": "In our r²SCAN tests, work functions were 0.2 eV too low on average and up to 0.7 (37 faces of 16 crystals), and five elements' mean surface energies within 21% of measurement; compounds' are untested."}, "notes": ["The surface stress is rough: in our test on one face of a metal, it went from 0.8 to 1.9 N/m with the mesh and the thickness.", "The cut breaks 15.8 Al–Al (2.99 to 3.02 Å), 10.5 Ba–Al (3.49 to 3.55 Å), 5.3 Au–Al (2.68 Å), 5.3 Pt–Al (2.62 Å), 2.6 Ba–Au (3.44 Å), 2.6 Ba–Ba (4.23 Å) and 2.6 Ba–Pt (3.50 Å) bonds per nm², for the two new faces together.", "The slab is bare and stoichiometric. A learned potential (PET-OMat) chose its cut and starting positions, from which r²SCAN relaxed it. A reconstruction may have been missed, and no other thickness was tried.", "The values leave out spin–orbit coupling."], "values": {"surface_energy_J_per_m2": 1.13, "work_function_eV": 4.01, "tensile_surface_stress_averaged_over_directions_N_per_m": 1.8, "outer_atoms_move_out_from_slab_middle_A": {"Ba": 0.23, "Pt": -0.15, "Au": -0.07, "Al": {"least": -0.2, "greatest": 0.01}}}, "structure": {"cell": {"a": 4.229, "b": 7.369, "c": 10.335}, "sites": [["Ba", "2a", 0, 0, 0], ["Pt", "2b", 0, 0.5, 0.2303], ["Au", "2b", 0, 0.5, 0.7628], ["Al", "2b", 0, 0.5, 0], ["Al", "4d", 0, 0.1826, 0.6576], ["Al", "4d", 0, 0.1933, 0.3441]], "relaxed_in": "r²SCAN", "starting_structure": "a calculated one from the Open Quantum Materials Database", "slab": {"atoms": 40, "thickness_A": 10.6, "surface_cell": {"a": 7.37, "b": 10.34, "gamma": 90.0}}}, "ground_state": {"method": "r²SCAN", "program": "dft", "energy_above_hull_meV_per_atom": 0, "magnetic_order": "none"}, "run_times": {"this_property": ["The learned potential PET-OMat, first guess at the structure, which DFT may not use (8 atoms): 10 s on 4 vCPUs (Intel Xeon).", "The learned potential PET-OMat, screening and relaxations of candidate slabs, 3 runs (at most 112 atoms): from 44 s (1 face) to 3.5 min (13 faces) on 16 vCPUs, summing to 5.0 min.", "r²SCAN relaxation in a fixed cell, 5 runs (cell with vacuum): from 41 s (40 atoms, 20 k-points, 6 steps) to 1.8 min (48 atoms, 25 k-points, 9 steps) on 16 vCPUs, summing to 5.7 min.", "r²SCAN single point, 9 runs: from 21 s (8 atoms, 1,488 k-points) to 1.9 min (48 atoms, 56 k-points, cell with vacuum) on 16 vCPUs, summing to 7.8 min.", "Together these used 4.9 vCPU-hours.", "These runs were for 5 cuts of its faces together."]}}